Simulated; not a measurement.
{"material": "amorphous Lu₀.₉Hf₀.₁O₁.₅₅ on GaN", "family": "amorphous insulators on GaN and silicon carbide", "design": {"channel": "GaN", "host": "Lu", "guest": "Hf", "share": 0.1, "nitrogen": 0}, "what": "one periodic stack of amorphous Lu₀.₉Hf₀.₁O₁.₅₅ and GaN(0001), with two interfaces", "formula": "Ga120Hf4Lu36H18N120O71", "method": "Quenched from the melt with the learned potential PET-MAD, and partly relaxed in r²SCAN with the channel's inner planes held. The barriers use this stack's line-up, HSE06 edges for the channel, and dielectric-dependent PBE0 edges for the vibrating glass. The channel is two mirrored halves, whose backs are capped with hydrogen and face each other across a gap.", "check_against_measurements": {"summary": "Barriers for holes were compared with 18 photoemission values from three groups, mostly of simple oxides on GaN. A change of insulator within one group's values was 0.63 eV off, against 1.03 eV for predicting no change, but among the metal oxides alone it was hardly better than predicting no change. Barriers for electrons failed the same check (1.6 eV off, no better than no change), and oxynitrides, the interface's own dipole and the other properties are unchecked.", "properties": {"barrier for holes": {"bar": "missed, with an error in a change of 0.63 eV, where 0.5 was allowed and predicting no change gives 1.03", "least_change_taken_as_resolved": "0.65 eV"}}, "failed": {"barrier for electrons": "an error in a change of 1.63 eV, against a bar of 0.50 and 1.60 for predicting no change"}}, "known_limit": "Against 12 measured cases on GaN and SiC, ten of this method's conduction edges were within about 0.8 eV, as often high as low. MgO's was about 3 eV too low, and that of an oxide of Al and Ti 1.5 eV too high. So a change in the barrier for electrons between insulators was no better than predicting none.", "caveats": ["By our own rule, a cell is partly crystallised if its cations' strongest Bragg peak is over half a perfect crystal's. Glassy ones have 0.15 to 0.4 of it, and some lie between.", "The hybrid's gaps of these glasses can miss those of real films by about 2 eV either way. Silica's is 9.9 eV against a measured 8.9 (Afanas'ev and Stesmans, 2000), and MgO's barriers on GaN are 2.3 eV for holes and 0.1 for electrons, against a measured 1.2 and 2.8 (Supardan and colleagues, 2019)."], "quench_ps": 13.8, "partly_crystallised": false, "strongest_bragg_peak_of_the_cations": 0.267, "barriers_ev": {"electrons": 1.696, "holes": 0.969}, "r2scan_gap_at_one_k_point_ev": 2.326, "largest_force_left_ev_angstrom": 0.137, "structure_from_learned_potential": {"lattice_angstrom": [[9.567, 5.524, 0.0], [-9.567, 5.524, 0.0], [0.0, 0.0, 45.062]], "sites_fractional": [["Ga", 0.9992, 0.499, 0.6231], ["Ga", 0.155, 0.8333, 0.6223], ["Ga", 0.9958, 0.0007, 0.6221], ["Ga", 0.1676, 0.3317, 0.6231], ["Ga", 0.3298, 0.6689, 0.6248], ["Ga", 0.3312, 0.165, 0.6251], ["Ga", 0.4975, 0.499, 0.624], ["Ga", 0.6684, 0.838, 0.6237], ["Ga", 0.4983, 0.0006, 0.6143], ["Ga", 0.6628, 0.3352, 0.6215], ["Ga", 0.832, 0.6652, 0.6215], ["Ga", 0.8352, 0.1682, 0.6178], ["N", 0.1651, 0.6695, 0.6095], ["N", 0.3288, 0.9978, 0.6087], ["N", 0.1655, 0.1644, 0.6087], ["N", 0.3338, 0.5047, 0.6096], ["N", 0.4976, 0.8321, 0.6088], ["N", 0.4953, 0.3332, 0.6085], ["N", 0.6633, 0.6674, 0.6095], ["N", 0.83, 0.9982, 0.6067], ["N", 0.6639, 0.1687, 0.6069], ["N", 0.8332, 0.4991, 0.6078], ["N", 0.9935, 0.834, 0.607], ["N", 0.0047, 0.3365, 0.6073], ["Ga", 0.1666, 0.6669, 0.5656], ["Ga", 0.3305, 0.0001, 0.5644], ["Ga", 0.1665, 0.1665, 0.5654], ["Ga", 0.3336, 0.5006, 0.5658], ["Ga", 0.4997, 0.8308, 0.5645], ["Ga", 0.4988, 0.3334, 0.5653], ["Ga", 0.666, 0.6663, 0.5656], ["Ga", 0.8331, 0.9987, 0.5641], ["Ga", 0.6676, 0.1687, 0.5633], ["Ga", 0.8341, 0.5002, 0.5648], ["Ga", 0.9989, 0.8335, 0.5644], ["Ga", 0.0023, 0.3351, 0.5645], ["N", 0.0, 0.5, 0.5508], ["N", 0.1667, 0.8333, 0.5508], ["N", 0.0, 0.0, 0.5508], ["N", 0.1667, 0.3333, 0.5508], ["N", 0.3333, 0.6667, 0.5508], ["N", 0.3333, 0.1667, 0.5508], ["N", 0.5, 0.5, 0.5508], ["N", 0.6667, 0.8333, 0.5508], ["N", 0.5, 0.0, 0.5508], ["N", 0.6667, 0.3333, 0.5508], ["N", 0.8333, 0.6667, 0.5508], ["N", 0.8333, 0.1667, 0.5508], ["Ga", 0.0, 0.5, 0.5074], ["Ga", 0.1667, 0.8333, 0.5074], ["Ga", 0.0, 0.0, 0.5074], ["Ga", 0.1667, 0.3333, 0.5074], ["Ga", 0.3333, 0.6667, 0.5074], ["Ga", 0.3333, 0.1667, 0.5074], ["Ga", 0.5, 0.5, 0.5074], ["Ga", 0.6667, 0.8333, 0.5074], ["Ga", 0.5, 0.0, 0.5074], ["Ga", 0.6667, 0.3333, 0.5074], ["Ga", 0.8333, 0.6667, 0.5074], ["Ga", 0.8333, 0.1667, 0.5074], ["N", 0.1667, 0.6667, 0.4932], ["N", 0.3333, 1.0, 0.4932], ["N", 0.1667, 0.1667, 0.4932], ["N", 0.3333, 0.5, 0.4932], ["N", 0.5, 0.8333, 0.4932], ["N", 0.5, 0.3333, 0.4932], ["N", 0.6667, 0.6667, 0.4932], ["N", 0.8333, 1.0, 0.4932], ["N", 0.6667, 0.1667, 0.4932], ["N", 0.8333, 0.5, 0.4932], ["N", 0.0, 0.8333, 0.4932], ["N", 1.0, 0.3333, 0.4932], ["Ga", 0.1667, 0.6667, 0.4497], ["Ga", 0.3333, 1.0, 0.4497], ["Ga", 0.1667, 0.1667, 0.4497], ["Ga", 0.3333, 0.5, 0.4497], ["Ga", 0.5, 0.8333, 0.4497], ["Ga", 0.5, 0.3333, 0.4497], ["Ga", 0.6667, 0.6667, 0.4497], ["Ga", 0.8333, 1.0, 0.4497], ["Ga", 0.6667, 0.1667, 0.4497], ["Ga", 0.8333, 0.5, 0.4497], ["Ga", 0.0, 0.8333, 0.4497], ["Ga", 1.0, 0.3333, 0.4497], ["N", 0.0, 0.5, 0.4355], ["N", 0.1667, 0.8333, 0.4355], ["N", 0.0, 0.0, 0.4355], ["N", 0.1667, 0.3333, 0.4355], ["N", 0.3333, 0.6667, 0.4355], ["N", 0.3333, 0.1667, 0.4355], ["N", 0.5, 0.5, 0.4355], ["N", 0.6667, 0.8333, 0.4355], ["N", 0.5, 0.0, 0.4355], ["N", 0.6667, 0.3333, 0.4355], ["N", 0.8333, 0.6667, 0.4355], ["N", 0.8333, 0.1667, 0.4355], ["Ga", 0.0, 0.5, 0.3921], ["Ga", 0.1667, 0.8333, 0.3921], ["Ga", 0.0, 0.0, 0.3921], ["Ga", 0.1667, 0.3333, 0.3921], ["Ga", 0.3333, 0.6667, 0.3921], ["Ga", 0.3333, 0.1667, 0.3921], ["Ga", 0.5, 0.5, 0.3921], ["Ga", 0.6667, 0.8333, 0.3921], ["Ga", 0.5, 0.0, 0.3921], ["Ga", 0.6667, 0.3333, 0.3921], ["Ga", 0.8333, 0.6667, 0.3921], ["Ga", 0.8333, 0.1667, 0.3921], ["N", 0.1667, 0.6667, 0.3779], ["N", 0.3333, 1.0, 0.3779], ["N", 0.1667, 0.1667, 0.3779], ["N", 0.3333, 0.5, 0.3779], ["N", 0.5, 0.8333, 0.3779], ["N", 0.5, 0.3333, 0.3779], ["N", 0.6667, 0.6667, 0.3779], ["N", 0.8333, 1.0, 0.3779], ["N", 0.6667, 0.1667, 0.3779], ["N", 0.8333, 0.5, 0.3779], ["N", 0.0, 0.8333, 0.3779], ["N", 1.0, 0.3333, 0.3779], ["H", 0.3333, 1.0, 0.3553], ["H", 0.1667, 0.1667, 0.3553], ["H", 0.3333, 0.5, 0.3553], ["H", 0.5, 0.8333, 0.3553], ["H", 0.6667, 0.6667, 0.3553], ["H", 0.6667, 0.1667, 0.3553], ["H", 0.8333, 0.5, 0.3553], ["H", 0.0, 0.8333, 0.3553], ["H", 1.0, 0.3333, 0.3553], ["Ga", 0.9974, 0.5046, 0.9997], ["Ga", 0.1661, 0.8369, 0.0019], ["Ga", 0.9977, 0.001, 0.0015], ["Ga", 0.1661, 0.335, 0.001], ["Ga", 0.3317, 0.6653, 0.9995], ["Ga", 0.3393, 0.1751, 0.0012], ["Ga", 0.5009, 0.5032, 0.9994], ["Ga", 0.668, 0.8352, 0.0006], ["Ga", 0.501, 0.0023, 0.9991], ["Ga", 0.6684, 0.3353, 0.0017], ["Ga", 0.8325, 0.6664, 0.0022], ["Ga", 0.8363, 0.172, 0.9981], ["N", 0.1666, 0.6685, 0.0139], ["N", 0.3365, 0.0054, 0.0143], ["N", 0.1676, 0.1679, 0.0143], ["N", 0.3335, 0.5015, 0.0145], ["N", 0.4992, 0.8344, 0.0135], ["N", 0.5034, 0.3393, 0.0149], ["N", 0.6657, 0.6686, 0.0147], ["N", 0.8323, 0.0044, 0.0141], ["N", 0.6681, 0.1669, 0.0138], ["N", 0.8329, 0.501, 0.0157], ["N", 0.9984, 0.8344, 0.0154], ["N", 0.9993, 0.3373, 0.0138], ["Ga", 0.1667, 0.6663, 0.0575], ["Ga", 0.3345, 0.001, 0.0577], ["Ga", 0.167, 0.1669, 0.0578], ["Ga", 0.3337, 0.5004, 0.0576], ["Ga", 0.4998, 0.8335, 0.0572], ["Ga", 0.5007, 0.3346, 0.058], ["Ga", 0.6661, 0.6667, 0.0578], ["Ga", 0.833, 0.001, 0.0576], ["Ga", 0.6672, 0.1663, 0.0573], ["Ga", 0.8337, 0.5, 0.0584], ["Ga", 0.9998, 0.8334, 0.0583], ["Ga", 0.9994, 0.3336, 0.0573], ["N", 0.0, 0.5, 0.0718], ["N", 0.1667, 0.8333, 0.0718], ["N", 0.0, 0.0, 0.0718], ["N", 0.1667, 0.3333, 0.0718], ["N", 0.3333, 0.6667, 0.0718], ["N", 0.3333, 0.1667, 0.0718], ["N", 0.5, 0.5, 0.0718], ["N", 0.6667, 0.8333, 0.0718], ["N", 0.5, 0.0, 0.0718], ["N", 0.6667, 0.3333, 0.0718], ["N", 0.8333, 0.6667, 0.0718], ["N", 0.8333, 0.1667, 0.0718], ["Ga", 0.0, 0.5, 0.1153], ["Ga", 0.1667, 0.8333, 0.1153], ["Ga", 0.0, 0.0, 0.1153], ["Ga", 0.1667, 0.3333, 0.1153], ["Ga", 0.3333, 0.6667, 0.1153], ["Ga", 0.3333, 0.1667, 0.1153], ["Ga", 0.5, 0.5, 0.1153], ["Ga", 0.6667, 0.8333, 0.1153], ["Ga", 0.5, 0.0, 0.1153], ["Ga", 0.6667, 0.3333, 0.1153], ["Ga", 0.8333, 0.6667, 0.1153], ["Ga", 0.8333, 0.1667, 0.1153], ["N", 0.1667, 0.6667, 0.1295], ["N", 0.3333, 1.0, 0.1295], ["N", 0.1667, 0.1667, 0.1295], ["N", 0.3333, 0.5, 0.1295], ["N", 0.5, 0.8333, 0.1295], ["N", 0.5, 0.3333, 0.1295], ["N", 0.6667, 0.6667, 0.1295], ["N", 0.8333, 1.0, 0.1295], ["N", 0.6667, 0.1667, 0.1295], ["N", 0.8333, 0.5, 0.1295], ["N", 0.0, 0.8333, 0.1295], ["N", 1.0, 0.3333, 0.1295], ["Ga", 0.1667, 0.6667, 0.1729], ["Ga", 0.3333, 1.0, 0.1729], ["Ga", 0.1667, 0.1667, 0.1729], ["Ga", 0.3333, 0.5, 0.1729], ["Ga", 0.5, 0.8333, 0.1729], ["Ga", 0.5, 0.3333, 0.1729], ["Ga", 0.6667, 0.6667, 0.1729], ["Ga", 0.8333, 1.0, 0.1729], ["Ga", 0.6667, 0.1667, 0.1729], ["Ga", 0.8333, 0.5, 0.1729], ["Ga", 0.0, 0.8333, 0.1729], ["Ga", 1.0, 0.3333, 0.1729], ["N", 0.0, 0.5, 0.1871], ["N", 0.1667, 0.8333, 0.1871], ["N", 0.0, 0.0, 0.1871], ["N", 0.1667, 0.3333, 0.1871], ["N", 0.3333, 0.6667, 0.1871], ["N", 0.3333, 0.1667, 0.1871], ["N", 0.5, 0.5, 0.1871], ["N", 0.6667, 0.8333, 0.1871], ["N", 0.5, 0.0, 0.1871], ["N", 0.6667, 0.3333, 0.1871], ["N", 0.8333, 0.6667, 0.1871], ["N", 0.8333, 0.1667, 0.1871], ["Ga", 0.0, 0.5, 0.2305], ["Ga", 0.1667, 0.8333, 0.2305], ["Ga", 0.0, 0.0, 0.2305], ["Ga", 0.1667, 0.3333, 0.2305], ["Ga", 0.3333, 0.6667, 0.2305], ["Ga", 0.3333, 0.1667, 0.2305], ["Ga", 0.5, 0.5, 0.2305], ["Ga", 0.6667, 0.8333, 0.2305], ["Ga", 0.5, 0.0, 0.2305], ["Ga", 0.6667, 0.3333, 0.2305], ["Ga", 0.8333, 0.6667, 0.2305], ["Ga", 0.8333, 0.1667, 0.2305], ["N", 0.1667, 0.6667, 0.2447], ["N", 0.3333, 1.0, 0.2447], ["N", 0.1667, 0.1667, 0.2447], ["N", 0.3333, 0.5, 0.2447], ["N", 0.5, 0.8333, 0.2447], ["N", 0.5, 0.3333, 0.2447], ["N", 0.6667, 0.6667, 0.2447], ["N", 0.8333, 1.0, 0.2447], ["N", 0.6667, 0.1667, 0.2447], ["N", 0.8333, 0.5, 0.2447], ["N", 0.0, 0.8333, 0.2447], ["N", 1.0, 0.3333, 0.2447], ["H", 0.3333, 1.0, 0.2674], ["H", 0.1667, 0.1667, 0.2674], ["H", 0.3333, 0.5, 0.2674], ["H", 0.5, 0.8333, 0.2674], ["H", 0.6667, 0.6667, 0.2674], ["H", 0.6667, 0.1667, 0.2674], ["H", 0.8333, 0.5, 0.2674], ["H", 0.0, 0.8333, 0.2674], ["H", 1.0, 0.3333, 0.2674], ["Lu", 0.8528, 0.8206, 0.9331], ["Lu", 0.0142, 0.3643, 0.934], ["O", 0.7286, 0.6994, 0.7097], ["O", 0.539, 0.7986, 0.7303], ["Lu", 0.5033, 0.6801, 0.9334], ["O", 0.502, 0.4953, 0.6664], ["O", 0.0392, 0.8935, 0.905], ["O", 0.6732, 0.2102, 0.7745], ["Lu", 0.5153, 0.1843, 0.9311], ["Lu", 0.1525, 0.4632, 0.6915], ["Lu", 0.9785, 0.6457, 0.872], ["O", 0.4547, 0.8342, 0.7864], ["Lu", 0.9989, 0.0774, 0.7621], ["Hf", 0.0813, 0.4398, 0.8103], ["Lu", 0.3534, 0.3872, 0.76], ["O", 0.5109, 0.3824, 0.7249], ["O", 0.835, 0.6602, 0.6625], ["O", 0.0822, 0.0949, 0.8539], ["Lu", 0.8135, 0.033, 0.6902], ["O", 0.9879, 0.2374, 0.7877], ["O", 0.0044, 0.4823, 0.6636], ["O", 0.6768, 0.8335, 0.9587], ["O", 0.2346, 0.4564, 0.8384], ["O", 0.9994, 0.8221, 0.8475], ["Lu", 0.4584, 0.1955, 0.8196], ["O", 0.8048, 0.6391, 0.9031], ["O", 0.6266, 0.3689, 0.9041], ["O", 0.7831, 0.9245, 0.903], ["O", 0.1638, 0.6274, 0.7197], ["O", 0.1742, 0.857, 0.9615], ["O", 0.906, 0.4441, 0.9024], ["O", 0.9329, 0.8821, 0.7809], ["Lu", 0.3225, 0.6745, 0.7532], ["O", 0.1981, 0.3369, 0.6634], ["O", 0.3184, 0.9922, 0.8465], ["O", 0.8094, 0.4365, 0.722], ["O", 0.6702, 0.3429, 0.6619], ["O", 0.1603, 0.3349, 0.9603], ["O", 0.3343, 0.6662, 0.9581], ["Lu", 0.2839, 0.8317, 0.8129], ["O", 0.6082, 0.1483, 0.8393], ["Lu", 0.2433, 0.8054, 0.6921], ["Lu", 0.7341, 0.8038, 0.751], ["Lu", 0.6068, 0.5109, 0.8726], ["O", 0.9139, 0.9596, 0.7208], ["O", 0.2435, 0.1776, 0.9028], ["O", 0.6317, 0.6819, 0.7878], ["Lu", 0.7561, 0.3146, 0.8687], ["O", 0.3391, 0.0033, 0.9065], ["O", 0.3545, 0.1996, 0.9592], ["Lu", 0.2962, 0.8111, 0.933], ["Lu", 0.7728, 0.1418, 0.8107], ["O", 0.3718, 0.9488, 0.7249], ["O", 0.7701, 0.0229, 0.7646], ["Lu", 0.5646, 0.0006, 0.7491], ["O", 0.9633, 0.9858, 0.6627], ["O", 0.7348, 0.9635, 0.8334], ["O", 0.8063, 0.585, 0.7713], ["Lu", 0.6761, 0.498, 0.6911], ["Lu", 0.4801, 0.9765, 0.8732], ["Hf", 0.8008, 0.4956, 0.934], ["Lu", 0.6495, 0.385, 0.7596], ["O", 0.6901, 0.7077, 0.8473], ["O", 0.4444, 0.5356, 0.8968], ["O", 0.4838, 0.3488, 0.7877], ["O", 0.9752, 0.5048, 0.9587], ["O", 0.2147, 0.1744, 0.7451], ["O", 0.8316, 0.169, 0.6574], ["Lu", 0.9892, 0.6232, 0.7475], ["O", 0.9885, 0.2828, 0.7126], ["O", 0.4783, 0.8325, 0.908], ["O", 0.8227, 0.6519, 0.9615], ["O", 0.1202, 0.8397, 0.6622], ["O", 0.1699, 0.7012, 0.8959], ["Lu", 0.8199, 0.6924, 0.8104], ["O", 0.91, 0.3154, 0.8377], ["O", 0.6492, 0.1339, 0.9006], ["O", 0.41, 0.7883, 0.847], ["Lu", 0.1746, 0.0256, 0.9401], ["O", 0.0703, 0.8172, 0.7193], ["Lu", 0.8727, 0.273, 0.7502], ["O", 0.6696, 0.3365, 0.9607], ["Lu", 0.2343, 0.304, 0.8651], ["O", 0.4895, 0.5087, 0.9587], ["O", 0.9923, 0.9902, 0.9607], ["O", 0.3327, 0.6843, 0.667], ["Lu", 0.5139, 0.6799, 0.6908], ["O", 0.8465, 0.1809, 0.9563], ["Lu", 0.3323, 0.3001, 0.6916], ["Lu", 0.2659, 0.6053, 0.8724], ["O", 0.1179, 0.619, 0.8352], ["O", 0.3393, 0.1576, 0.6648], ["Lu", 0.319, 0.3612, 0.9317], ["O", 0.3395, 0.5022, 0.7191], ["O", 0.7084, 0.1295, 0.7145], ["O", 0.3548, 0.032, 0.7886], ["O", 0.9816, 0.4642, 0.7745], ["Hf", 0.9449, 0.8311, 0.6884], ["Lu", 0.6877, 0.0109, 0.9318], ["Lu", 0.8182, 0.3137, 0.6845], ["O", 0.7796, 0.5052, 0.8467], ["Hf", 0.1748, 0.9985, 0.8729], ["O", 0.2583, 0.4994, 0.7801], ["Lu", 0.5629, 0.7707, 0.82], ["Lu", 0.8597, 0.9167, 0.8612], ["O", 0.5061, 0.007, 0.9576], ["Lu", 0.2285, 0.971, 0.7519], ["O", 0.4287, 0.3193, 0.8525], ["O", 0.1701, 0.4001, 0.9006], ["O", 0.1751, 0.7617, 0.7719], ["O", 0.6584, 0.8533, 0.6644]]}, "structure_after_r2scan": {"lattice_angstrom": [[9.567, 5.524, 0.0], [-9.567, 5.524, 0.0], [0.0, 0.0, 45.062]], "sites_fractional": [["Ga", 0.9987, 0.497, 0.6235], ["Ga", 0.156, 0.8325, 0.6227], ["Ga", 0.9957, 0.9992, 0.6226], ["Ga", 0.1684, 0.3304, 0.623], ["Ga", 0.3302, 0.6674, 0.6247], ["Ga", 0.332, 0.1639, 0.6244], ["Ga", 0.4985, 0.4981, 0.6239], ["Ga", 0.6683, 0.8367, 0.6238], ["Ga", 0.4994, 0.0006, 0.6148], ["Ga", 0.6636, 0.3347, 0.6216], ["Ga", 0.8331, 0.6648, 0.6218], ["Ga", 0.8348, 0.1665, 0.6183], ["N", 0.1649, 0.6679, 0.6096], ["N", 0.3292, 0.9963, 0.6085], ["N", 0.1654, 0.1628, 0.6087], ["N", 0.3344, 0.5035, 0.6094], ["N", 0.4981, 0.8317, 0.6088], ["N", 0.4962, 0.3326, 0.6083], ["N", 0.6643, 0.6666, 0.6095], ["N", 0.8306, 0.9971, 0.6068], ["N", 0.6647, 0.1685, 0.6068], ["N", 0.8341, 0.4989, 0.6079], ["N", 0.9946, 0.8335, 0.6072], ["N", 0.0044, 0.3344, 0.6075], ["Ga", 0.1664, 0.6667, 0.5659], ["Ga", 0.3307, 0.9998, 0.5646], ["Ga", 0.1662, 0.1662, 0.5656], ["Ga", 0.3337, 0.5005, 0.5659], ["Ga", 0.4998, 0.8309, 0.5647], ["Ga", 0.4991, 0.3336, 0.5653], ["Ga", 0.6662, 0.6663, 0.5658], ["Ga", 0.8333, 0.9985, 0.5644], ["Ga", 0.6676, 0.1687, 0.5636], ["Ga", 0.8343, 0.5004, 0.565], ["Ga", 0.9989, 0.8335, 0.5647], ["Ga", 0.0022, 0.3348, 0.5648], ["N", 0.0, 0.5, 0.5508], ["N", 0.1667, 0.8333, 0.5508], ["N", 0.0, 0.0, 0.5508], ["N", 0.1667, 0.3333, 0.5508], ["N", 0.3333, 0.6667, 0.5508], ["N", 0.3333, 0.1667, 0.5508], ["N", 0.5, 0.5, 0.5508], ["N", 0.6667, 0.8333, 0.5508], ["N", 0.5, 0.0, 0.5508], ["N", 0.6667, 0.3333, 0.5508], ["N", 0.8333, 0.6667, 0.5508], ["N", 0.8333, 0.1667, 0.5508], ["Ga", 0.0, 0.5, 0.5074], ["Ga", 0.1667, 0.8333, 0.5074], ["Ga", 0.0, 0.0, 0.5074], ["Ga", 0.1667, 0.3333, 0.5074], ["Ga", 0.3333, 0.6667, 0.5074], ["Ga", 0.3333, 0.1667, 0.5074], ["Ga", 0.5, 0.5, 0.5074], ["Ga", 0.6667, 0.8333, 0.5074], ["Ga", 0.5, 0.0, 0.5074], ["Ga", 0.6667, 0.3333, 0.5074], ["Ga", 0.8333, 0.6667, 0.5074], ["Ga", 0.8333, 0.1667, 0.5074], ["N", 0.1667, 0.6667, 0.4932], ["N", 0.3333, 1.0, 0.4932], ["N", 0.1667, 0.1667, 0.4932], ["N", 0.3333, 0.5, 0.4932], ["N", 0.5, 0.8333, 0.4932], ["N", 0.5, 0.3333, 0.4932], ["N", 0.6667, 0.6667, 0.4932], ["N", 0.8333, 1.0, 0.4932], ["N", 0.6667, 0.1667, 0.4932], ["N", 0.8333, 0.5, 0.4932], ["N", 0.0, 0.8333, 0.4932], ["N", 1.0, 0.3333, 0.4932], ["Ga", 0.1667, 0.6667, 0.4497], ["Ga", 0.3333, 1.0, 0.4497], ["Ga", 0.1667, 0.1667, 0.4497], ["Ga", 0.3333, 0.5, 0.4497], ["Ga", 0.5, 0.8333, 0.4497], ["Ga", 0.5, 0.3333, 0.4497], ["Ga", 0.6667, 0.6667, 0.4497], ["Ga", 0.8333, 1.0, 0.4497], ["Ga", 0.6667, 0.1667, 0.4497], ["Ga", 0.8333, 0.5, 0.4497], ["Ga", 0.0, 0.8333, 0.4497], ["Ga", 1.0, 0.3333, 0.4497], ["N", 0.0, 0.5, 0.4355], ["N", 0.1667, 0.8333, 0.4355], ["N", 0.0, 0.0, 0.4355], ["N", 0.1667, 0.3333, 0.4355], ["N", 0.3333, 0.6667, 0.4355], ["N", 0.3333, 0.1667, 0.4355], ["N", 0.5, 0.5, 0.4355], ["N", 0.6667, 0.8333, 0.4355], ["N", 0.5, 0.0, 0.4355], ["N", 0.6667, 0.3333, 0.4355], ["N", 0.8333, 0.6667, 0.4355], ["N", 0.8333, 0.1667, 0.4355], ["Ga", 0.0, 0.5, 0.3921], ["Ga", 0.1667, 0.8333, 0.3921], ["Ga", 0.0, 0.0, 0.3921], ["Ga", 0.1667, 0.3333, 0.3921], ["Ga", 0.3333, 0.6667, 0.3921], ["Ga", 0.3333, 0.1667, 0.3921], ["Ga", 0.5, 0.5, 0.3921], ["Ga", 0.6667, 0.8333, 0.3921], ["Ga", 0.5, 0.0, 0.3921], ["Ga", 0.6667, 0.3333, 0.3921], ["Ga", 0.8333, 0.6667, 0.3921], ["Ga", 0.8333, 0.1667, 0.3921], ["N", 0.1667, 0.6667, 0.3779], ["N", 0.3333, 1.0, 0.3779], ["N", 0.1667, 0.1667, 0.3779], ["N", 0.3333, 0.5, 0.3779], ["N", 0.5, 0.8333, 0.3779], ["N", 0.5, 0.3333, 0.3779], ["N", 0.6667, 0.6667, 0.3779], ["N", 0.8333, 1.0, 0.3779], ["N", 0.6667, 0.1667, 0.3779], ["N", 0.8333, 0.5, 0.3779], ["N", 0.0, 0.8333, 0.3779], ["N", 1.0, 0.3333, 0.3779], ["H", 0.3333, 1.0, 0.3553], ["H", 0.1667, 0.1667, 0.3553], ["H", 0.3333, 0.5, 0.3553], ["H", 0.5, 0.8333, 0.3553], ["H", 0.6667, 0.6667, 0.3553], ["H", 0.6667, 0.1667, 0.3553], ["H", 0.8333, 0.5, 0.3553], ["H", 0.0, 0.8333, 0.3553], ["H", 1.0, 0.3333, 0.3553], ["Ga", 0.9987, 0.5023, 0.9998], ["Ga", 0.1678, 0.8348, 0.0019], ["Ga", 0.9996, 0.9993, 0.0012], ["Ga", 0.1675, 0.3337, 0.0011], ["Ga", 0.3335, 0.6635, 0.9996], ["Ga", 0.3403, 0.1728, 0.0011], ["Ga", 0.5015, 0.5008, 0.9998], ["Ga", 0.6694, 0.8327, 0.0003], ["Ga", 0.5026, 0.0007, 0.999], ["Ga", 0.6695, 0.3336, 0.0016], ["Ga", 0.8337, 0.6642, 0.0022], ["Ga", 0.8373, 0.17, 0.9981], ["N", 0.1682, 0.6665, 0.014], ["N", 0.3382, 0.0039, 0.0143], ["N", 0.169, 0.1664, 0.0143], ["N", 0.3347, 0.4998, 0.0148], ["N", 0.5012, 0.8328, 0.0134], ["N", 0.5043, 0.3371, 0.0149], ["N", 0.6672, 0.6669, 0.0147], ["N", 0.8339, 0.0023, 0.0139], ["N", 0.6696, 0.1656, 0.0139], ["N", 0.8343, 0.4992, 0.0157], ["N", 0.0, 0.8327, 0.0153], ["N", 0.0005, 0.3353, 0.014], ["Ga", 0.1668, 0.666, 0.0574], ["Ga", 0.3348, 0.001, 0.0575], ["Ga", 0.1671, 0.1667, 0.0576], ["Ga", 0.3337, 0.5003, 0.0576], ["Ga", 0.5001, 0.8334, 0.057], ["Ga", 0.5007, 0.3343, 0.0579], ["Ga", 0.6663, 0.6665, 0.0577], ["Ga", 0.8331, 0.0007, 0.0573], ["Ga", 0.6673, 0.166, 0.0572], ["Ga", 0.8337, 0.4998, 0.0583], ["Ga", 0.9999, 0.8332, 0.0581], ["Ga", 0.9995, 0.3334, 0.0572], ["N", 0.0, 0.5, 0.0718], ["N", 0.1667, 0.8333, 0.0718], ["N", 0.0, 0.0, 0.0718], ["N", 0.1667, 0.3333, 0.0718], ["N", 0.3333, 0.6667, 0.0718], ["N", 0.3333, 0.1667, 0.0718], ["N", 0.5, 0.5, 0.0718], ["N", 0.6667, 0.8333, 0.0718], ["N", 0.5, 0.0, 0.0718], ["N", 0.6667, 0.3333, 0.0718], ["N", 0.8333, 0.6667, 0.0718], ["N", 0.8333, 0.1667, 0.0718], ["Ga", 0.0, 0.5, 0.1153], ["Ga", 0.1667, 0.8333, 0.1153], ["Ga", 0.0, 0.0, 0.1153], ["Ga", 0.1667, 0.3333, 0.1153], ["Ga", 0.3333, 0.6667, 0.1153], ["Ga", 0.3333, 0.1667, 0.1153], ["Ga", 0.5, 0.5, 0.1153], ["Ga", 0.6667, 0.8333, 0.1153], ["Ga", 0.5, 0.0, 0.1153], ["Ga", 0.6667, 0.3333, 0.1153], ["Ga", 0.8333, 0.6667, 0.1153], ["Ga", 0.8333, 0.1667, 0.1153], ["N", 0.1667, 0.6667, 0.1295], ["N", 0.3333, 1.0, 0.1295], ["N", 0.1667, 0.1667, 0.1295], ["N", 0.3333, 0.5, 0.1295], ["N", 0.5, 0.8333, 0.1295], ["N", 0.5, 0.3333, 0.1295], ["N", 0.6667, 0.6667, 0.1295], ["N", 0.8333, 1.0, 0.1295], ["N", 0.6667, 0.1667, 0.1295], ["N", 0.8333, 0.5, 0.1295], ["N", 0.0, 0.8333, 0.1295], ["N", 1.0, 0.3333, 0.1295], ["Ga", 0.1667, 0.6667, 0.1729], ["Ga", 0.3333, 1.0, 0.1729], ["Ga", 0.1667, 0.1667, 0.1729], ["Ga", 0.3333, 0.5, 0.1729], ["Ga", 0.5, 0.8333, 0.1729], ["Ga", 0.5, 0.3333, 0.1729], ["Ga", 0.6667, 0.6667, 0.1729], ["Ga", 0.8333, 1.0, 0.1729], ["Ga", 0.6667, 0.1667, 0.1729], ["Ga", 0.8333, 0.5, 0.1729], ["Ga", 0.0, 0.8333, 0.1729], ["Ga", 1.0, 0.3333, 0.1729], ["N", 0.0, 0.5, 0.1871], ["N", 0.1667, 0.8333, 0.1871], ["N", 0.0, 0.0, 0.1871], ["N", 0.1667, 0.3333, 0.1871], ["N", 0.3333, 0.6667, 0.1871], ["N", 0.3333, 0.1667, 0.1871], ["N", 0.5, 0.5, 0.1871], ["N", 0.6667, 0.8333, 0.1871], ["N", 0.5, 0.0, 0.1871], ["N", 0.6667, 0.3333, 0.1871], ["N", 0.8333, 0.6667, 0.1871], ["N", 0.8333, 0.1667, 0.1871], ["Ga", 0.0, 0.5, 0.2305], ["Ga", 0.1667, 0.8333, 0.2305], ["Ga", 0.0, 0.0, 0.2305], ["Ga", 0.1667, 0.3333, 0.2305], ["Ga", 0.3333, 0.6667, 0.2305], ["Ga", 0.3333, 0.1667, 0.2305], ["Ga", 0.5, 0.5, 0.2305], ["Ga", 0.6667, 0.8333, 0.2305], ["Ga", 0.5, 0.0, 0.2305], ["Ga", 0.6667, 0.3333, 0.2305], ["Ga", 0.8333, 0.6667, 0.2305], ["Ga", 0.8333, 0.1667, 0.2305], ["N", 0.1667, 0.6667, 0.2447], ["N", 0.3333, 1.0, 0.2447], ["N", 0.1667, 0.1667, 0.2447], ["N", 0.3333, 0.5, 0.2447], ["N", 0.5, 0.8333, 0.2447], ["N", 0.5, 0.3333, 0.2447], ["N", 0.6667, 0.6667, 0.2447], ["N", 0.8333, 1.0, 0.2447], ["N", 0.6667, 0.1667, 0.2447], ["N", 0.8333, 0.5, 0.2447], ["N", 0.0, 0.8333, 0.2447], ["N", 1.0, 0.3333, 0.2447], ["H", 0.3333, 1.0, 0.2674], ["H", 0.1667, 0.1667, 0.2674], ["H", 0.3333, 0.5, 0.2674], ["H", 0.5, 0.8333, 0.2674], ["H", 0.6667, 0.6667, 0.2674], ["H", 0.6667, 0.1667, 0.2674], ["H", 0.8333, 0.5, 0.2674], ["H", 0.0, 0.8333, 0.2674], ["H", 1.0, 0.3333, 0.2674], ["Lu", 0.8568, 0.8146, 0.9327], ["Lu", 0.0157, 0.3579, 0.9337], ["O", 0.7286, 0.6986, 0.7097], ["O", 0.5384, 0.7925, 0.7307], ["Lu", 0.5054, 0.6727, 0.9333], ["O", 0.504, 0.4933, 0.666], ["O", 0.043, 0.8859, 0.9044], ["O", 0.6768, 0.2042, 0.7756], ["Lu", 0.5185, 0.179, 0.9307], ["Lu", 0.1498, 0.4552, 0.6917], ["Lu", 0.9821, 0.6417, 0.8724], ["O", 0.4569, 0.82, 0.7868], ["Lu", 0.0006, 0.0642, 0.7638], ["Hf", 0.0841, 0.4292, 0.8102], ["Lu", 0.3554, 0.3765, 0.7598], ["O", 0.512, 0.3792, 0.7244], ["O", 0.837, 0.6611, 0.6625], ["O", 0.0886, 0.0902, 0.8533], ["Lu", 0.8096, 0.0258, 0.691], ["O", 0.9911, 0.2268, 0.7886], ["O", 0.002, 0.4749, 0.6637], ["O", 0.6799, 0.8273, 0.9585], ["O", 0.2386, 0.4481, 0.8381], ["O", 0.0052, 0.8173, 0.8473], ["Lu", 0.4661, 0.1864, 0.8188], ["O", 0.8088, 0.6337, 0.9033], ["O", 0.633, 0.3636, 0.9042], ["O", 0.7918, 0.9234, 0.9031], ["O", 0.1648, 0.6208, 0.7197], ["O", 0.1802, 0.8515, 0.9616], ["O", 0.911, 0.4387, 0.9025], ["O", 0.9352, 0.8694, 0.7814], ["Lu", 0.323, 0.6624, 0.7531], ["O", 0.2007, 0.3346, 0.6629], ["O", 0.322, 0.9847, 0.8455], ["O", 0.8083, 0.4363, 0.7213], ["O", 0.6719, 0.3431, 0.6618], ["O", 0.1624, 0.3332, 0.9606], ["O", 0.3386, 0.6631, 0.9583], ["Lu", 0.288, 0.8202, 0.8129], ["O", 0.6136, 0.1404, 0.8397], ["Lu", 0.2431, 0.7983, 0.6922], ["Lu", 0.7301, 0.7998, 0.7513], ["Lu", 0.6114, 0.5026, 0.8728], ["O", 0.917, 0.9568, 0.7215], ["O", 0.2493, 0.1714, 0.9026], ["O", 0.6373, 0.6741, 0.7879], ["Lu", 0.7628, 0.3087, 0.8687], ["O", 0.343, 0.9964, 0.9059], ["O", 0.3557, 0.1937, 0.9592], ["Lu", 0.3015, 0.8065, 0.9326], ["Lu", 0.7755, 0.1316, 0.8115], ["O", 0.3719, 0.9416, 0.7247], ["O", 0.7706, 0.0155, 0.7655], ["Lu", 0.5575, 0.995, 0.7512], ["O", 0.9625, 0.9829, 0.663], ["O", 0.7344, 0.953, 0.8342], ["O", 0.8098, 0.5674, 0.7735], ["Lu", 0.6806, 0.4985, 0.6915], ["Lu", 0.4844, 0.9692, 0.8729], ["Hf", 0.8044, 0.4897, 0.9341], ["Lu", 0.6518, 0.3754, 0.7591], ["O", 0.6954, 0.7, 0.8479], ["O", 0.447, 0.5229, 0.8971], ["O", 0.4851, 0.3374, 0.7871], ["O", 0.9764, 0.4977, 0.959], ["O", 0.2154, 0.1612, 0.7476], ["O", 0.8195, 0.1573, 0.6576], ["Lu", 0.9899, 0.6143, 0.7478], ["O", 0.9835, 0.2758, 0.7115], ["O", 0.4854, 0.829, 0.9084], ["O", 0.8248, 0.646, 0.9617], ["O", 0.123, 0.8395, 0.6625], ["O", 0.1725, 0.6942, 0.8963], ["Lu", 0.8229, 0.6825, 0.8108], ["O", 0.9149, 0.3059, 0.8381], ["O", 0.6525, 0.128, 0.9006], ["O", 0.4114, 0.7772, 0.8475], ["Lu", 0.1784, 0.0178, 0.9396], ["O", 0.0702, 0.8091, 0.7195], ["Lu", 0.8753, 0.259, 0.7508], ["O", 0.671, 0.3318, 0.9609], ["Lu", 0.2436, 0.2982, 0.8649], ["O", 0.4886, 0.5022, 0.9592], ["O", 0.9975, 0.9841, 0.9606], ["O", 0.3331, 0.6797, 0.6667], ["Lu", 0.5122, 0.6748, 0.6911], ["O", 0.8485, 0.1759, 0.9566], ["Lu", 0.3387, 0.2999, 0.6906], ["Lu", 0.2609, 0.5938, 0.8719], ["O", 0.1191, 0.6087, 0.8354], ["O", 0.3439, 0.1567, 0.6639], ["Lu", 0.3195, 0.3537, 0.9319], ["O", 0.3388, 0.4951, 0.7188], ["O", 0.7056, 0.1222, 0.7158], ["O", 0.3726, 0.021, 0.7867], ["O", 0.9907, 0.4543, 0.7732], ["Hf", 0.9469, 0.8296, 0.6891], ["Lu", 0.6916, 0.0054, 0.9315], ["Lu", 0.8138, 0.306, 0.6852], ["O", 0.7859, 0.4984, 0.8474], ["Hf", 0.1794, 0.9915, 0.8722], ["O", 0.2621, 0.4894, 0.7801], ["Lu", 0.5642, 0.7577, 0.8208], ["Lu", 0.8649, 0.9105, 0.8613], ["O", 0.5108, 0.0037, 0.9576], ["Lu", 0.2296, 0.9608, 0.7525], ["O", 0.4368, 0.3117, 0.8519], ["O", 0.1729, 0.3924, 0.9006], ["O", 0.176, 0.7532, 0.7724], ["O", 0.6556, 0.8478, 0.6644]]}, "definitions": "The barrier for holes is the channel's valence edge less the insulator's, and that for electrons is the insulator's conduction edge less the channel's. By our own rule, the glass's valence edge passes over one filled level for every 20 anions, which in oxides usually puts it 0.2 to 0.7 eV under the highest, and with nitrogen can put it further. Its conduction edge passes over up to as many empty levels that are spread over fewer than ten atoms.", "run_times": ["r²SCAN and HSE06 on the channel's crystal (4 atoms): 11 s on 16 vCPUs (Intel Xeon).", "melt, quench and vibrations of the glass with PET-MAD, 6 runs (102 atoms): 1,011 to 1,503 s each on 4 vCPUs (Intel Xeon).", "r²SCAN relaxation of the glass in the DFT code, 6 runs (102 atoms): 425 to 1,458 s each on 16 vCPUs (Intel Xeon).", "levels of the glass in the DFT code, once with HSE06 and twice with dielectric-dependent PBE0, 6 runs (102 atoms): 861 to 1,681 s each on 16 vCPUs (Intel Xeon).", "melt and quench of the insulator on the channel with PET-MAD, 10 runs (279 atoms): 492 to 1,626 s each on 16 vCPUs (AMD EPYC, Intel Xeon).", "r²SCAN relaxation of the stack in the DFT code, 10 runs (369 atoms): 461 to 1,441 s each on 16 vCPUs (AMD EPYC, Intel Xeon)."]}